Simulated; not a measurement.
{"formula": "MgB12C2", "space_group": "Imma", "property": "surface energy and band edges", "of": {"face": "(0 1 0)", "termination": "half a plane of Mg, with BC at 0.84 Å beneath it as cut"}, "method": {"name": "r²SCAN on a slab, with HSE06 for the band edges that are marked so", "program": "dft", "known_error": "In our tests on ten faces, ionisation energies were on average 0.4 eV off in HSE06 and 0.8 in r²SCAN, and up to 1.1 and 1.7 too low (MgO), and seven faces' affinities 0.3 and 0.4 eV off on average, and up to 0.9 and 1.2; the surface energy is untested."}, "notes": ["The band edges given are the crystal's own.", "Broken B–B and C–C bonds may be left dangling, and a face that rebonds can have a far lower energy and other band edges.", "The surface stress is rough: in our test on one face of a metal, it went from 0.8 to 1.9 N/m with the mesh and the thickness.", "The cut leaves half of one plane on each side, and a face that ends in a whole plane can have very different values.", "The cut breaks 4.5 B–B (1.63 Å), 4.5 C–C (1.73 Å) and 4.5 Mg–C (2.28 Å) bonds per nm², for the two new faces together.", "The slab is bare and stoichiometric. A learned potential (PET-OMat) chose its cut and starting positions, from which r²SCAN relaxed it, with its middle held. A reconstruction may have been missed.", "The remaining notes are on the crystal's structure and ground state.", "The gap in r²SCAN is typically 20 to 30% too narrow, by our tests."], "caution": "Some of these results are doubtful; see the notes after them.", "structure": {"cell": {"a": 5.603, "b": 9.802, "c": 7.916}, "sites": [["Mg", "4e", 0, 0.25, 0.1379], ["B", "8h", 0, 0.0936, 0.6814], ["B", "8h", 0, 0.1671, 0.4794], ["B", "16j", 0.1615, 0.0641, 0.3396], ["B", "16j", 0.2396, 0.085, 0.948], ["C", "8h", 0, 0.1619, 0.871]], "relaxed_in": "r²SCAN", "starting_structure": "a calculated one from the Materials Project", "slab": {"atoms": 150, "thickness_A": 24.5, "surface_cell": {"a": 5.6, "b": 7.92, "gamma": 90.0}}}, "values": {"surface_energy_J_per_m2": 2.81, "ionisation_energy_eV": 5.23, "electron_affinity_eV": 2.82, "ionisation_energy_hse06_eV": 5.62, "electron_affinity_hse06_eV": 2.68, "work_function_eV": 4.1, "gap_at_face_eV": 0.0, "tensile_surface_stress_averaged_over_directions_N_per_m": -1.6, "outer_atoms_move_out_from_slab_middle_A": {"Mg": -0.18}}, "ground_state": {"method": "r²SCAN", "program": "dft", "energy_above_hull_meV_per_atom": 0, "magnetic_order": "none"}, "notes_on_the_results": {"notes": ["The face has states of its own at the Fermi level. Moments or a larger reconstruction could open a gap and lower the energy.", "HSE06 was run on a mesh that is coarse for a slab with no gap, so its band edges are less sure.", "Another cut of this face gives 2.69 J/m², as the mean of its two sides."]}, "run_times": {"this_property": ["The learned potential PET-OMat, first guess at the structure, which DFT may not use (30 atoms): 10 s on 4 vCPUs (AMD EPYC).", "The learned potential PET-OMat, screening and relaxations of candidate slabs, 4 runs: from 2.8 min (at most 128 atoms, 1 face) to 8.1 min (at most 128 atoms, 11 faces) on 16 vCPUs, summing to 18 min.", "r²SCAN single point, 16 runs: from 8 s (60 atoms, 16 k-points, cell with vacuum) to 1.9 min (150 atoms, 70 k-points, cell with vacuum) on 16 vCPUs (AMD EPYC), summing to 12 min.", "r²SCAN single point, 2 runs (30 atoms): 12 s (54 k-points) and 15 s (60 k-points) on 4 vCPUs (AMD EPYC).", "r²SCAN relaxation in a fixed cell, 11 runs (cell with vacuum): from 18 s (60 atoms, 9 k-points, 9 steps) to 93 s (150 atoms, 35 k-points, 5 steps) on 16 vCPUs (AMD EPYC), summing to 7.4 min.", "HSE06 single point with band energies (30 atoms, 45 k-points, bands at 8 k-points): 21 s on 16 vCPUs (AMD EPYC).", "r²SCAN single point with band energies (30 atoms, 45 k-points, bands at 1 k-point): 9 s on 4 vCPUs (AMD EPYC).", "r²SCAN single point with band energies (150 atoms, 9 k-points, bands at 13 k-points, cell with vacuum): 43 s on 16 vCPUs (AMD EPYC).", "HSE06 single point, 4 runs (cell with vacuum): from 41 s (90 atoms, 4 k-points) to 2.1 min (90 atoms, 12 k-points) on 16 vCPUs (AMD EPYC), summing to 5.9 min.", "Together these used 12 vCPU-hours.", "These runs were for 4 cuts of its faces together."]}}